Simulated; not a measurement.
{"formula": "RbUNbO6", "space_group": "Imma", "property": "orbital make-up of the electronic states", "method": {"name": "r²SCAN, with Löwdin's projections of the states", "program": "our DFT code", "known_error": "In our tests on 61 crystals, our DFT code and VASP agreed within 0.05 eV on a centre and 1 point on a share nine times in ten, but another choice of orbitals often changes a share by 10 to 60% of itself, and typically moves a centre by 0.1 eV, or by 0.3 for an early metal's d and 0.7 for a metal's p."}, "notes": ["Our DFT code projects the states on free atoms' orbitals, made orthogonal by Löwdin's method, and our own script averages over energy, so counts and shares are approximate.", "A shell's centre is the mean energy of the middle 80% of its filled states, over all its element's atoms, and its marks are the means around their 10% and 90% points. Its count includes its share of the bonds, so a formally empty shell has one too.", "What a shell has below the lowest energy that is counted, as in the 2s bands of N, O and F, is left out, so its count can be short.", "Energies are from the valence-band top, and states are counted down to −12 eV, or −17 for Rb 4p. A shell may have gaps between its marks, so its centre is a mean and needn't be a level. Weight in a distant band can pull a mark far out, and the centre too.", "In reality the 5f states of U are much changed by spin–orbit coupling and by correlation, which are left out, so their figures are only a rough guide.", "The shares of the highest filled and the lowest empty state are means over any states that are degenerate with them. Those within 0.3 eV can differ, since a flatter band nearby can outweigh that state.", "The rest of the states lies in shells that aren't named, such as most elements' outer s, or in no orbital, as between the atoms. Most metals' empty p shells aren't projected on, so their neighbours' counts and shares take in part of that weight.", "The d shell of U is wide enough to take in part of the neighbours' states, so its weight in the filled states can be too high.", "These states are calculated without spin–orbit coupling, which would split Rb 4p.", "The remaining notes are on the crystal's structure and ground state.", "Where empty 5f levels set the gap, that in r²SCAN can be far narrower than a hybrid functional's, and we haven't tested it against measurement.", "With spin–orbit coupling a gap in r²SCAN is usually too narrow, so it needn't be nearer the real one than the gap without."], "values": {"filled_shells": {"Rb 4p": {"electrons_per_atom": 6.0, "centre_eV": -9.5, "lower_mark_eV": -9.5, "upper_mark_eV": -9.5}, "U 6d": {"electrons_per_atom": 1.7, "centre_eV": -3.28, "lower_mark_eV": -4.5, "upper_mark_eV": -1.6}, "U 5f": {"electrons_per_atom": 2.4, "centre_eV": -2.0, "lower_mark_eV": -3.3, "upper_mark_eV": -0.7}, "Nb 4d": {"electrons_per_atom": 2.4, "centre_eV": -3.61, "lower_mark_eV": -4.8, "upper_mark_eV": -1.8}, "O 2p": {"electrons_per_atom": 4.7, "centre_eV": -2.15, "lower_mark_eV": -4.1, "upper_mark_eV": -0.5}}, "shares_within_0.3_eV_of_the_valence_band_top_percent": {"O 2p": 88, "U 5f": 5, "the rest": 6}, "shares_within_0.3_eV_of_the_conduction_band_bottom_percent": {"U 5f": 99}, "shares_of_the_highest_filled_state_percent": {"O 2p": 86, "U 5f": 9, "Nb 4d": 1, "the rest": 4}, "shares_of_the_lowest_empty_state_percent": {"U 5f": 98, "O 2p": 1, "Nb 4d": 1}}, "structure": {"cell": {"a": 7.437, "b": 7.843, "c": 10.722}, "sites": [["Rb", "4e", 0, 0.25, 0.6012], ["U", "4a", 0, 0, 0], ["Nb", "4c", 0.25, 0.25, 0.25], ["O", "4e", 0, 0.25, 0.3049], ["O", "4e", 0, 0.25, 0.9254], ["O", "16j", 0.1969, 0.0688, 0.1247]], "relaxed_in": "r²SCAN", "starting_structure": "a calculated one from the Alexandria database"}, "ground_state": {"method": "r²SCAN", "program": "our DFT code", "energy_above_hull_meV_per_atom": 31, "magnetic_order": "none"}, "notes_on_the_results": {"notes": ["The highest energy at which Rb 4p holds most of the states is −9.40 eV, and the next band begins 4.10 eV above that."]}, "run_times": {"this_property": ["Our DFT code, r²SCAN single point with density of states (18 atoms, 4×4×4 k-mesh, 9×9×9 k-mesh for the density of states): 33 s on 16 vCPUs (Intel Xeon)."]}}